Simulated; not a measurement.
{"fragment": "(CH3)3CNH2", "formula": "C4H11N", "covered_by": "CH2CHCHCH2*, 2 in the cell, or 1.8 a nm²", "face": "Mo(110)", "about": "Part of a network of reactions for the thermal atomic layer deposition of Mo on itself. The slab was cut from the crystal at rev-vdW-DF2's lattice (a = 3.149 Å), and is 6.7 Å thick, with its lowest 50% of atoms held. In rev-vdW-DF2's tests of this slab with Cl, CO and an adatom, a finer k-mesh than the energies' moved an energy of adsorption by up to 0.03 eV (1.5%), a wider cell (where the site was the same) by 0.02 eV (0.8%), and more held layers by 0.02 eV (0.9%), where the percentages are of those energies' mean size. ", "method": "Plane-wave PAW DFT in our DFT code. rev-vdW-DF2 made the structures and vibrations, from starts that learned potentials proposed, and r²SCAN+rVV10, optB88-vdW and RPBE are single points on those structures. optB88-vdW is close kin to rev-vdW-DF2, so their agreement shows little. RPBE has no dispersion, so it binds large fragments too weakly, to the slab and to each other. A star marks what is adsorbed. Energies are electronic, with no zero-point energy unless they say so. PET-MAD ran with D3 dispersion. The slab is Mo64, with its lowest 32 atoms held, in a cell of 1.12 nm² by 25 Å, with a dipole correction. Its k-mesh is 2×2 shifted for structures and 3×3 for energies, which are extrapolated from a Gaussian smearing of 0.2 eV. Each energy had a search for lower electronic states. rev-vdW-DF2's also tested for a magnet, and the other methods have spin only where it found one. In a bond or a structure the slab's atoms are marked (s) and the layer's (l), and z is from the slab's highest atom under the layer alone. Atoms count as bonded within 1.22 times the sum of their covalent radii plus 0.1 Å, and hollows of different stacking aren't told apart. Wavenumbers are with the slab held still, so by the reduced mass the stretch of a bond to one of its atoms is too low, by up to about half where that atom is much the lighter. The layer is held still too, so the stretch of a heavy atom's bond to one of its light atoms can be several times too low. The layer's copies are spectators, and whatever the equation names is added to them. Every structure has that same count, which stay whole on the slab but are arranged anew, and its energy is taken against the layer alone, as its own search arranged it, which needn't be the lowest way. What is added can squeeze the spectators into the rest of a small cell, which can cost more than on a wide face at this coverage. Only a metal atom that is added, bare or in a complex, may bond to spectators, and not if one of its ligands is their like. Any other bond to one counts as another species, and so as another step. Whether such a layer would form, or last at a process's temperature, isn't tested here.", "the_layer_alone_in_rev-vdW-DF2": {"copies_by_their_bonds": {"C to 2 Mo (×4); H to 1 Mo": 1, "C to 1 Mo; C to 2 Mo (×2); C to 3 Mo; H to 1 Mo (×2)": 1}}, "known_errors": ["Against 9 binding energies of H, O and small molecules on Ru, Rh and Ir, derived from measurements, the mean absolute error was 0.33 eV (29% of the mean size) in rev-vdW-DF2, 0.49 (43%) in r²SCAN+rVV10, 0.33 (29%) in optB88-vdW and 0.29 (25%) in RPBE. In rev-vdW-DF2, all of them were too strong. RPBE's error is mostly that of NH₃ and two alkanes, which it binds too weakly or not at all. In rev-vdW-DF2, 7 differences between them of over 0.2 eV (0.61 on average) were 25% off, and 100% had the right sign. So rev-vdW-DF2 missed our pass mark (0.2 eV and 25%, with differences under 50% off and 85% right in sign). Trends between faces are barely tested. No measured case had a halogen, a precursor or a large ligand, or was on Mo or a compound.", "That check is of clean faces. Among spectators only two values were checked, water's binding among O on Ru and CO's barrier to burning among O on Rh (with 0.44 of a layer, against the measured 0.5), and the mean absolute error was 0.18 eV (20% of the mean size) in rev-vdW-DF2, 0.33 (37%) in r²SCAN+rVV10, 0.18 (21%) in optB88-vdW and 0.27 (30%) in RPBE. These are too few for a pass.", "A lower arrangement may exist. A fragment that is no step's reactant has seldom had such a start.", "Of 161 random states and tops on covered faces, a search twice as long from another seed found one lower by over 0.1 eV for 29 (18%), by 1.12 eV at most, and only a higher one for 25. It found one for 1 of the 2 that had none.", "In 14 random cases with no spin in the narrower cells, VASP's r²SCAN+rVV10 gave the saddles' heights over their two ends within 0.008 eV of this program's on average (1.0% of their mean size), and 0.04 eV at worst."], "search": "The learned potential PET-MAD relaxed 72 starts, and then 32 changes to the lowest. Another learned potential relaxed the lowest again. DFT relaxed 5 of the proposed structures.", "reaction": "(CH3)3CNH2(g) → (CH3)3CNH2*", "its_energy_eV": {"covered": {"rev-vdW-DF2": -1.15, "r²SCAN+rVV10": -1.27, "optB88-vdW": -1.25, "RPBE": 0.02, "range": "1.29 eV, 140% of their mean size (0.12 eV without RPBE)", "signs": "too near zero to tell"}, "clean": {"rev-vdW-DF2": -1.34, "r²SCAN+rVV10": -1.49, "optB88-vdW": -1.4, "RPBE": -0.36}}, "rise_from_the_clean_face_eV": {"rev-vdW-DF2": 0.19, "r²SCAN+rVV10": 0.22, "optB88-vdW": 0.15, "RPBE": 0.38, "range": "0.23 eV, 98% of their mean size (0.07 eV without RPBE)", "signs": "agree"}, "in_rev-vdW-DF2": {"bonded": "N to 1 Mo", "bonded_on_the_clean_face": "N to 1 Mo", "bonds_to_the_slab_Å": {"N14–Mo(s)": [2.33]}, "own_bonds_Å": {"C1–C5": 1.54, "C5–C6": 1.53, "C5–C10": 1.53, "C5–N14": 1.5}, "bader_charge_e": -0.03, "bader_charges_e": {"C1": 0.02, "C5": 0.32, "C6": 0.0, "C10": 0.0, "N14": -1.02}, "work_function_eV": {"the_layer_alone": 3.86, "with_it": 3.19}, "wavenumbers_cm-1": "51 62 64 103 124 175 227 274 293 321 357 389 429 494 510 734 863 906 918 933 978 985 1054 1092 1175 1233 1291 1335 1347 1372 1406 1416 1422 1432 1451 1452 1545 2817 2877 2928 2956 2960 2993 2999 3000 3010 3246 3323", "to_the_nearest_spectators_Å": ["H16–H(l) 2.04", "H15–H(l) 2.49"], "structure_Å": "C1 0.00 0.00 4.79; H2 -0.55 -0.42 5.64; H3 1.07 -0.19 4.94; H4 -0.16 1.09 4.78; C5 -0.49 -0.63 3.47; C6 -1.96 -0.31 3.26; H7 -2.14 0.77 3.18; H8 -2.33 -0.80 2.33; H9 -2.56 -0.71 4.09; C10 -0.24 -2.13 3.48; H11 -0.55 -2.59 2.53; H12 -0.81 -2.61 4.30; H13 0.83 -2.36 3.63; N14 0.31 -0.03 2.35; H15 0.31 1.00 2.44; H16 1.30 -0.30 2.48; Mo(s) 0.19 -0.11 0.02; H(l) 3.19 -0.20 1.72; H(l) -1.10 3.02 2.06"}, "run_times": ["a search for a fragment's layers with the learned potential PET-MAD (114 atoms): 840 s on 16 vCPUs (AMD EPYC).", "anneals by molecular dynamics, and relaxations with a learned potential, and not DFT (84 atoms): 120 s on one shared H100.", "relaxations with a learned potential, and not DFT, 2 runs (84 to 100 atoms): 1 to 2 s each on one shared H100.", "rev-vdW-DF2 relaxation of a slab in our DFT code, 9 runs (84 to 100 atoms): 75 to 644 s each on 16 vCPUs (AMD EPYC, Intel Xeon).", "rev-vdW-DF2 single point on a slab in our DFT code, with a search for lower electronic states, 3 runs (84 to 100 atoms): 36 to 371 s each on 16 vCPUs (AMD EPYC, Intel Xeon).", "a search for a fragment's poses with the learned potential PET-MAD (80 atoms): 191 s on 16 vCPUs (AMD EPYC).", "a search for a fragment's poses among spectators with the learned potential PET-MAD (100 atoms): 375 s on 16 vCPUs (Intel Xeon).", "r²SCAN+rVV10 single point on a slab in our DFT code, with a search for lower electronic states, 2 runs (84 to 100 atoms): 217 to 341 s each on 16 vCPUs (AMD EPYC, Intel Xeon).", "optB88-vdW single point on a slab in our DFT code, with a search for lower electronic states, 2 runs (84 to 100 atoms): 66 to 94 s each on 16 vCPUs (AMD EPYC).", "RPBE single point on a slab in our DFT code, with a search for lower electronic states, 2 runs (84 to 100 atoms): 46 to 78 s each on 16 vCPUs (AMD EPYC, Intel Xeon).", "rev-vdW-DF2 force constants of an adsorbate by finite differences in our DFT code, 3 runs (100 atoms): 482 to 1,510 s each on 16 vCPUs (AMD EPYC, Intel Xeon)."]}